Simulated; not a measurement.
{"formula": "ScPuO5", "space_group": "C2/c", "property": "magnetic ground state among collinear orders", "method": {"name": "r²SCAN", "program": "dft", "known_error": "On compounds of Ce, Yb and the actinides in our tests, it told rightly whether a magnet has a net moment or is an antiferromagnet in 29 of 41, and gave moments to 30 of 43 that have no magnetic order."}, "notes": ["The moments are spins alone, and a site's is that within a sphere whose radius is about 0.4 of its atom's shortest bond.", "A label such as O2 counts that element's sites, in the structure's order.", "The values with spin–orbit coupling rest on a further run, with no atom moved and the spins started along c. All the others leave it out. A small change in an actinide's spin doesn't show that the coupling matters little.", "A partly filled 5f shell has several states in r²SCAN, and a calculation can end in one that is up to 0.1 eV per atom above the lowest, with another gap and another ranking of the magnetic orders.", "The moments on plutonium are the spins alone, without the orbital moment, which opposes the spin and is usually as large or larger. The real moments on plutonium, and their order, may be quite different, or they may vanish.", "r²SCAN puts the filled 5f levels of plutonium too high and the empty ones too low, so the real gap may be much wider than r²SCAN's, as it was by 1.5 to 2 eV in our tests of three dioxides.", "With spin–orbit coupling a gap in r²SCAN is usually too narrow, so it needn't be nearer the real one than the gap without."], "caution": "Some of these results are doubtful; see the notes after them.", "structure": {"cell": {"a": 8.88, "b": 6.203, "c": 7.956, "beta": 117.2}, "sites": [["Sc", "4e", 0, 0.4671, 0.25], ["Pu", "4a", 0, 0, 0], ["O", "4e", 0, 0.1369, 0.25], ["O", "8f", 0.0145, 0.3042, 0.9489], ["O", "8f", 0.2357, 0.0212, 0.6266]], "relaxed_in": "r²SCAN", "starting_structure": "a calculated one from the Alexandria database"}, "values": {"magnetic_order": "antiferromagnetic", "kind_of_order_is_decided_in_this_method": true, "net_moment_μB_per_formula_unit": 0.0, "site_moments_μB": {"Pu": [1.04, -1.04], "O2": [0.05, -0.05], "O3": [0.05, -0.05]}, "with_spin_orbit": {"sizes_of_spin_moments_μB": {"Pu": 0.94}}, "without_it_on_the_same_k_points": {"sizes_of_spin_moments_μB": {"Pu": 1.04}}, "list_of_orders": [{"order": "the ground state's order (spins opposed in all of the Pu–Pu pairs at 3.98 Å, half at 5.39 Å and half at 5.42 Å)", "energy_meV_per_magnetic_atom": -2.8}, {"order": "spins opposed in half of the Pu–Pu pairs at 3.98 Å, half at 5.39 Å and half at 5.42 Å", "energy_meV_per_magnetic_atom": -2.3}, {"order": "spins opposed in all of the Pu–Pu pairs at 3.98 Å, none at 5.39 Å and all at 5.42 Å", "energy_meV_per_magnetic_atom": -2.2}, {"order": "spins opposed in all of the Pu–Pu pairs at 3.98 Å, all at 5.39 Å and none at 5.42 Å", "energy_meV_per_magnetic_atom": -2.1}, {"order": "parallel spins", "energy_meV_per_magnetic_atom": 0}]}, "ground_state": {"method": "r²SCAN", "program": "dft", "energy_above_hull_meV_per_atom": 113}, "notes_on_the_results": {"notes": ["By their coarse meshes of k-points, the list's energies can be several meV off.", "Spins are opposed in all of the Pu–Pu pairs at 3.98 Å and in half at 5.39 Å. The spins form alternating (1 1 −2) layers, 3.3 Å apart.", "This is the lowest state found from ten collinear starts. The list's distances and energies, per Pu, are from rougher runs with fewer k-points, on the structure relaxed from parallel spins. With the full k-points, and relaxed only where that promised a gain, this state lies 2.8 meV per Pu below parallel spins. Relaxing this order promised next to no gain, so its structure is the one to which the parallel start relaxed. The list leaves out further states, from −1.7 up."]}}